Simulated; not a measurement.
{"material": "amorphous As₄₁Se₅₉", "family": "infrared chalcogenide glasses", "design": {"base": "Se", "second": "As", "second_percent": 41, "third": null, "third_percent": 0, "fourth": null, "fourth_percent": 0}, "nominal_atomic_percent": {"As": 41.0, "Se": 59.0}, "method": "One cell of this glass, which learned potentials quenched from the melt and DFT then relaxed. One cell's values scatter about the glass's. The melts were cooled under a load, which was chosen to bring six trial glasses near their measured densities. So fast a quench leaves more disorder than a real glass has, and the composition may really crystallise or unmix. VASP then calculated the cells in r²SCAN+rVV10 at one k-point, without spin. A cell counts as relaxed if no force is over 0.15 eV/Å. A learned potential proposes how the ions follow a strain or a field, and directions in which it slides are pinned. That can leave one cell's modulus a fifth too high. The moduli are Voigt's averages, an upper bound. Neighbours are counted within 0.4 Å of the sum of their covalent radii but not across four-membered rings, and their means are over the atoms. The mean bond length averages each kind of bond's median. The formation energy is from the elements' crystals and molecules, whose runs had their own cutoff and k-meshes, with no correction. The electrons' responses are plain r²SCAN's. The spectrum is of independent electrons on a finer mesh, with the empty bands raised by HSE06's shift. Tauc's line is fitted where α is 100,000 to 400,000 per cm. The index is at 1550 nm, from that spectrum alone. The index leaves out the defects' absorption, below the Tauc gap or under 0.25 eV in r²SCAN. A nearly gapless cell's index can be a fifth from the others'.", "check_against_measurements": {"summary": "Against measurements on chalcogenide films and glasses, this method's mean error, and its root-mean-square error in a change, were: density 3% low and 4% (32 cases, and 1 with no value); Young's modulus 14% low and 20% (32 cases); index 7% high and 11% (18 cases); dielectric constant κ 4% high and 24% (8 cases, and 2 with no value); Tauc gap 22% low and 29% (27 cases). Over amorphous materials of all sorts, they were 1% high and 2% for 50 bond lengths, and 1% high and 13% for 53 coordination numbers. Between like materials the Tauc gap did no better than predicting no change. There were too few cases to judge dielectric constant κ. No formation energy or thermal conductivity was compared.", "properties": {"density": {"bar": "met", "least_change_taken_as_resolved": "10%"}, "Young's modulus": {"bar": "missed, with an error in a change of 20%, against a bar of 13% and 44% for predicting no change", "least_change_taken_as_resolved": "22%"}, "refractive index": {"bar": "missed, with an error in a change of 11%, against a bar of 3.5% and 22% for predicting no change", "least_change_taken_as_resolved": "13%"}, "mean bond length": {"bar": "missed, with an error in a change of 2.7% among films, against a bar of 2% and 22% for predicting no change", "least_change_taken_as_resolved": "4%"}, "mean coordination number": {"bar": "missed, with an error in a change of 13% (15% among films), against a bar of 10% and 69% for predicting no change", "least_change_taken_as_resolved": "17%"}}, "failed": {"Tauc gap, between like materials": "an error in a change of 29%, against a bar of 9% and 24% for predicting no change"}}, "atoms_in_the_cell": {"As": 40, "Se": 58}, "density_g_per_cm3": 4.454, "youngs_modulus_gpa": 17.812, "mean_coordination": 2.408, "mean_bond_length_angstrom": 2.428, "formation_energy_ev_per_atom": -0.028, "static_dielectric_constant": 13.772, "refractive_index": 2.956, "tauc_gap_ev": 1.436, "bulk_modulus_gpa": 14.403, "shear_modulus_gpa": 6.883, "electronic_dielectric_constant": 8.631, "hse06_gap_between_levels_at_gamma_ev": 1.322, "failures": [], "structure_from_the_learned_potential": {"cubic_cell_side_angstrom": 14.137, "positions_angstrom": {"As": [[12.133, 0.463, 6.965], [1.24, 5.664, 12.234], [2.924, 9.477, 2.42], [7.102, 2.667, 3.584], [0.116, 2.693, 2.898], [3.623, 2.548, 1.709], [11.927, 7.945, 6.536], [9.263, 13.723, 13.414], [6.824, 13.504, 12.848], [6.563, 9.421, 7.862], [12.41, 11.003, 8.458], [11.426, 5.958, 1.59], [12.624, 0.509, 11.963], [9.766, 8.669, 2.416], [10.747, 2.807, 0.036], [13.95, 2.151, 6.496], [3.749, 12.901, 0.883], [4.898, 13.537, 7.435], [13.714, 6.637, 9.461], [2.919, 3.284, 7.77], [1.987, 11.934, 4.375], [6.011, 3.918, 9.687], [1.551, 12.679, 11.663], [8.698, 5.481, 11.891], [5.736, 5.614, 4.567], [8.875, 12.333, 1.297], [10.986, 0.174, 3.409], [1.777, 13.781, 7.044], [13.477, 5.259, 4.67], [13.803, 9.96, 12.572], [9.802, 2.339, 11.059], [4.262, 6.797, 8.205], [8.868, 9.919, 5.412], [9.233, 10.621, 10.01], [7.52, 14.122, 9.357], [6.048, 7.519, 11.089], [2.785, 8.208, 10.696], [10.504, 9.274, 13.008], [4.846, 10.661, 12.595], [0.878, 3.459, 13.386]], "Se": [[1.434, 4.016, 4.491], [3.129, 0.023, 9.004], [12.897, 13.698, 4.834], [12.199, 2.606, 10.857], [11.028, 12.135, 2.382], [3.679, 13.396, 12.595], [0.652, 3.155, 8.558], [8.544, 8.2, 7.065], [4.748, 8.494, 6.582], [12.483, 1.16, 0.23], [10.751, 3.733, 2.254], [3.269, 3.124, 13.49], [6.432, 5.685, 8.121], [10.122, 11.687, 8.1], [10.869, 11.288, 11.609], [1.984, 11.422, 6.755], [7.713, 4.978, 3.327], [0.254, 12.063, 13.598], [11.618, 7.692, 8.969], [8.875, 2.258, 5.175], [0.364, 4.527, 1.33], [3.614, 3.983, 9.986], [14.131, 6.977, 6.257], [1.725, 6.941, 0.098], [9.37, 4.427, 9.889], [0.793, 10.032, 3.381], [6.67, 1.209, 11.233], [9.318, 6.952, 0.774], [5.139, 0.666, 1.48], [7.665, 8.887, 3.559], [4.128, 11.013, 3.874], [12.172, 3.681, 5.972], [12.707, 10.224, 6.2], [8.675, 10.174, 0.213], [2.751, 7.357, 3.548], [5.596, 11.381, 0.815], [12.423, 9.457, 0.35], [6.436, 1.244, 7.595], [5.167, 3.279, 4.917], [10.965, 6.865, 3.765], [1.928, 9.024, 13.151], [8.528, 7.636, 10.856], [0.89, 8.703, 9.358], [9.763, 0.856, 9.208], [1.765, 1.105, 2.242], [0.814, 0.834, 11.534], [3.728, 0.228, 5.52], [2.983, 5.5, 6.662], [3.897, 10.141, 10.068], [6.172, 5.127, 11.902], [8.773, 1.526, 0.642], [5.604, 8.316, 13.237], [13.384, 13.249, 8.523], [9.073, 14.07, 4.869], [6.768, 11.599, 11.354], [4.554, 6.201, 2.545], [7.009, 11.219, 6.311], [13.139, 6.466, 11.842]]}}, "structure_relaxed_by_dft": {"cubic_cell_side_angstrom": 14.136, "positions_angstrom": {"As": [[12.157, 0.195, 7.023], [1.138, 5.601, 12.245], [2.77, 9.406, 2.443], [7.199, 2.791, 3.508], [14.13, 2.643, 2.905], [3.481, 2.486, 1.89], [11.934, 7.842, 6.497], [9.322, 13.743, 13.227], [6.815, 13.58, 12.826], [6.538, 9.601, 7.744], [12.266, 10.765, 8.615], [11.401, 5.947, 1.3], [12.583, 0.541, 11.894], [9.649, 8.667, 2.27], [10.722, 2.812, 14.105], [14.012, 1.972, 6.731], [3.692, 12.905, 1.083], [4.95, 13.526, 7.411], [13.688, 6.517, 9.452], [3.112, 3.302, 7.941], [1.957, 11.806, 4.603], [6.228, 4.154, 9.744], [1.562, 12.726, 11.835], [9.09, 5.543, 11.677], [5.722, 5.694, 4.592], [8.988, 12.392, 1.161], [11.077, 0.149, 3.428], [1.808, 13.662, 7.248], [13.373, 5.009, 4.864], [13.69, 10.056, 12.622], [9.72, 2.48, 10.858], [4.307, 6.837, 8.187], [8.757, 9.816, 5.195], [8.998, 10.885, 10.264], [7.634, 14.011, 9.224], [6.272, 8.016, 10.866], [2.75, 8.199, 10.716], [10.455, 9.164, 12.989], [4.631, 10.709, 12.747], [0.899, 3.399, 13.508]], "Se": [[1.337, 3.843, 4.612], [3.275, 14.132, 9.117], [13.019, 13.639, 4.831], [12.164, 2.666, 10.846], [11.121, 12.144, 2.287], [3.541, 13.638, 12.884], [0.815, 3.174, 8.678], [8.391, 8.216, 6.948], [4.69, 8.57, 6.555], [12.464, 1.151, 0.182], [10.658, 3.808, 2.151], [3.316, 3.276, 13.705], [6.513, 5.791, 8.03], [10.011, 11.436, 8.135], [10.963, 11.189, 11.627], [2.226, 11.298, 6.979], [7.775, 5.126, 3.412], [0.13, 12.155, 13.693], [11.559, 7.496, 8.876], [8.972, 2.318, 5.086], [0.294, 4.535, 1.416], [3.8, 4.156, 10.11], [14.125, 6.8, 6.298], [1.676, 6.917, 0.063], [9.433, 4.473, 9.568], [0.698, 9.989, 3.524], [6.65, 1.091, 11.065], [9.248, 6.989, 0.596], [5.081, 0.658, 1.682], [7.543, 8.647, 3.453], [4.043, 10.931, 3.859], [12.169, 3.434, 6.331], [12.82, 10.093, 6.371], [8.626, 10.213, 0.138], [2.656, 7.275, 3.545], [5.536, 11.384, 0.884], [12.434, 9.35, 0.376], [6.512, 1.199, 7.53], [5.29, 3.321, 4.936], [11.275, 7.004, 3.432], [1.848, 9.006, 13.124], [8.717, 8.276, 10.716], [0.882, 8.576, 9.291], [9.852, 0.756, 9.157], [1.561, 1.034, 2.127], [0.755, 0.823, 11.321], [3.596, 0.276, 5.643], [3.069, 5.449, 6.664], [3.732, 10.198, 10.116], [6.643, 5.586, 11.783], [8.762, 1.474, 0.525], [5.603, 8.465, 13.105], [13.352, 12.963, 8.614], [9.18, 14.122, 4.923], [6.43, 11.661, 11.407], [4.478, 6.151, 2.549], [7.008, 11.268, 6.044], [13.054, 6.471, 11.826]]}}, "run_times": ["melt and quench on a learned NEP in LAMMPS, and an anneal on PET-MAD-S 1.6, 6 runs (98 to 102 atoms): 763 to 797 s each on 4 vCPUs (Intel Xeon).", "r²SCAN+rVV10 relaxation in VASP, 6 runs (98 to 102 atoms): 481 to 1,914 s each on 16 vCPUs (AMD EPYC, Intel Xeon).", "r²SCAN response to a field in VASP, 4 runs (98 to 102 atoms): 1,562 to 3,164 s each on 16 vCPUs (AMD EPYC, Intel Xeon).", "r²SCAN+rVV10 force constants in VASP, 4 runs (98 to 102 atoms): 420 to 850 s each on 16 vCPUs (AMD EPYC, Intel Xeon).", "r²SCAN+rVV10 elastic constants in VASP, with no result: 609 s on 16 vCPUs (Intel Xeon).", "HSE06 levels in VASP, 4 runs (98 to 102 atoms): 153 to 207 s each on 16 vCPUs (AMD EPYC, Intel Xeon).", "r²SCAN optical spectrum in VASP, 4 runs (98 to 102 atoms): 365 to 640 s each on 16 vCPUs (AMD EPYC, Intel Xeon).", "r²SCAN+rVV10 elastic constants in VASP, 5 runs (98 to 102 atoms): 801 to 1,197 s each on 16 vCPUs (AMD EPYC, Intel Xeon)."]}